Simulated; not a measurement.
{"title": "A matched pair for the selective deposition of Ru: Ru(tmm)(CO)₃, with SiH₃(nBu) as the inhibitor, on Ru(0001) and on SiOCH", "precursor": "Ru(tmm)(CO)₃ [tricarbonyl(trimethylenemethane)ruthenium]", "inhibitor": "SiH₃(nBu) [butylsilane]", "series": ["Selective deposition: Ru(tmm)(CO)₃ [tricarbonyl(trimethylenemethane)ruthenium], after each inhibitor, on two surfaces. The first is bare Ru(0001), and the second is methylated amorphous SiO₂ (a model of SiOCH), with 2.8 Si–CH₃ and 1.4 OH per nm²"], "method": "Plane-wave PAW DFT, on periodic slabs. Learned potentials quenched any glass and proposed the poses and paths, and r²SCAN+rVV10 refined the lowest, so it gives the structures, bond lengths and charges. The other functionals' energies are single points on those structures, with hybrids only where the slab has a gap. A lower pose or path may exist, and only a few sorts of first reaction were searched. On a layer those were up to three sorts at what is left of the surface, and one attack on the inhibitor.", "known_errors": "Such calculations failed our test of whether they predict a measured selectivity. A kinetic rule, which we fixed beforehand, turned their energies into a call of growth on one surface, on the other, or with no selectivity. It was right for 22 of 50 published cases (44%), where always saying “no selectivity” is right for 25. Of the 25 selective cases it got 6 and had 3 backwards, and it called 9 of the other 25 selective. Where all the functionals agreed it was right for 19 of 38. On 24 further cases it got 11, as does that same guess. This tests the slabs, the energies and that rule together, and says nothing of any one energy's accuracy. The simpler comparisons of rates that are given here weren't tested themselves, and neither they nor the methods' agreement should be read as a forecast of whether or where a film grows. Each surface is one small, ideal patch, which is taken to stay as it is. A rate is that of the most reactive site that was found, however scarce, so a face with few such sites can seem as reactive as one with many. Steps, grain boundaries, dirt, later reactions, the precursor's decomposition in the gas and the growth of nuclei are left out, so a ratio of first steps' rates isn't a film's selectivity. This method's transition states missed our check against measurements: r²SCAN+rVV10 put 18 of 19, mostly of small molecules on silicon and metals, lower against the gas than experiments do, and was off by 0.38 eV on average (76% of their mean size, or 3.7 decades in a rate at 250 °C), and rev-vdW-DF2 by 0.30 eV (59%). A second check judged r²SCAN+rVV10's mean errors by pass marks that we fixed beforehand. Its measurements are mostly of small molecules, and its desorptions mostly of weakly bound ones, near 200 K. The 55 free-energy barriers to desorption from metals were 22% off, mostly too high, which passes, but is no better than guessing one value for all (rev-vdW-DF2 was 30% off, mostly too low, and misses). Without Au and Ag r²SCAN+rVV10's error is 32%, which would miss. The 31 on bare oxides and graphite were 18% off, which passes (rev-vdW-DF2 was 29% off, and misses). The 20 prefactors of desorption were 1.5 decades off, mostly too high, which only just passes, but is no better than guessing one value for all. The 16 free-energy barriers to a first reaction on metals were 26% off, mostly too low, which misses (rev-vdW-DF2 was 26% off, mostly too low, and misses). The 14 free-energy barriers to a layer's decomposition on metals were 51% off, mostly too high, which misses, and is no better than guessing one value for all (rev-vdW-DF2 was 50% off, and misses). The worst was four times too high, in a perfect layer that left its fragments no free site, and 3 more layers gave no value. The 10 chances that a precursor reacts at a collision were 4.2 decades off, too high in 8, which misses, and is no better than guessing one value for all (rev-vdW-DF2 was 4.0 decades off, too high in 8, and misses). About half of those references are our estimates from the dose that saturates a face, whereas the calculation is for its best site. The 12 chances that H₂ or CH₄ reacts at a collision with a metal were 1.6 decades off, too high in 12, which passes (rev-vdW-DF2 was 1.0 decades off, too high in 10, and passes). The 43 full layers' densities were 27% off, which misses. On metals the outcome was right for 42 of 43 molecules that react on heating, and 18 of 27 that leave whole, which misses. Another 5 of its slowest cases hadn't ended. No rate was checked for a precursor of Mo, Ru or Hf, on a native oxide, or for any precursor on a layer. The SiOCH slab may not be in its lowest form. ", "definitions": "Energies are electronic ones, in eV, with no zero-point term. A binding energy, a top and a reaction energy count from the surface and the molecule apart, and are negative where they lie lower. A reaction's top is its highest saddle, or what stands in for one, and its products may lie higher still. Its barrier is that top above the whole molecule's bound state, as it's given. No barrier was searched between that state and the gas or a path's start, so the desorption barrier is taken as the binding's size. A reaction's values are those of the site where its path was followed, and its product may lie lower at another. A table of the fastest reaction's rates takes each method's own fastest at each temperature. But on a layer each reaction's way in from the gas was followed too, and gives the top where it's the harder step. A layer's loss counts from the intact layer, with any co-reactant apart. It's that of one of the better-held molecules, so a weaker one may go sooner, and the last ones later. A method that has no value for it is given r²SCAN+rVV10's in the fates. Those and the uptakes are a freshly dosed layer's, before any co-reactant. A star marks what is bound to the surface, and ·H a molecule or ligand that has taken up a hydrogen.", "rates": {"about": "Rates are by transition-state theory, from each named method's energies on r²SCAN+rVV10's structures, with a value for each temperature. The spread is the range of the methods' logarithms. rev-vdW-DF2 and optB88-vdW are close kin, so their agreement shows little. Gases are ideal, with their translation, rigid rotation, symmetry number and spin. Calculated vibrations are r²SCAN+rVV10's harmonic ones, of the whole molecule and of the surface's light atoms that it engages. A small imaginary one counts as real, and any under 50 cm⁻¹ is raised to that. Estimated vibrations come from a rule of ours, which turns a gas's rigid motions into soft vibrations and is fitted to calculated ones, so their prefactors are only typical ones. On 919 calculated states, most of them outside that fit, it misses the free energy's thermal part by 12% on average (about 13-fold in a rate at 280 °C), and by far more with bulky ligands, so it's shifted to match a like calculated state where there is one. For a bulky precursor that is bonded or reacting on an insulator's layer, that shift instead comes from fits of ours to how tightly its structure is held, made on about 4,000 calculated states. With each face left out in turn, they miss those states' thermal part by 5% on average (about threefold in a rate at 250 °C). They're less sure in the most crowded states, and at a top that is no saddle. On a conductor's layer the same fits are used, and are less sure, since they were made on insulators. They're corrected there by half of their mean miss on the clean face, for that precursor or else for others. Every site is taken to cover 0.2 nm², to match the calculated one, to ignore its neighbours and to trap each molecule that strikes it while it's empty. Desorption follows from that by detailed balance. “At once” marks a constant over kT/h, about 10¹³ s⁻¹, where this theory fails and no spread is given. A reaction's rate is how fast an unreacted site is converted for good, if that were its only reaction. A product can fall back until its by-product leaves, or until a further step uses it up, which is assumed to take a second. Only the time that a site spends unreacted is counted, so a rate can exceed that step's. An H atom that splits off an arriving molecule on a metal is assumed not to return. The rate includes the wait for a molecule, so it can't exceed the collisions, and methods that all reach that limit may still differ on the barrier. Tunnelling, other conformers and a weakly bound molecule's free gliding are left out, so the spread isn't the whole error. These are single steps on an ideal face, and not rates of growth.", "celsius": [150, 250, 350], "pressures_Pa": {"precursor": 10, "inhibitor": 100}}, "surfaces": {"Ru(0001)": {"is": "bare Ru(0001)", "work_function_eV": {"r²SCAN+rVV10": 5.15}}, "SiOCH": {"is": "methylated amorphous SiO₂ (a model of SiOCH), with 2.8 Si–CH₃ and 1.4 OH per nm²", "note": "This is one patch of 1.5 nm² of one glass, whose sites differ from each other and from other patches'. It has strained small rings, and hollows about 5 Å deep. Its methyls are all on top, where a real low-k film also has them inside, and often pores.", "slab's_band_edges_from_the_vacuum_eV": {"r²SCAN+rVV10": {"highest_filled": -7.73, "lowest_empty": -1.43}, "HSE06-D3(BJ)": {"highest_filled": -8.57, "lowest_empty": -1.24}}}}, "precursor_on_the_clean_surfaces": {"Ru(0001)": {"doubts": ["Some of these results are doubtful; see the notes after them."], "whole_molecule": {"held_by": "10 bonds between its C and the face's Ru, 3 bonds between its Ru and the face's Ru and 1 bond between its O and the face's Ru", "shortest_distances_Å": {"its C to the face's Ru": 2.0, "its Ru to the face's Ru": 2.66, "its O to the face's Ru": 2.19}, "its_most_stretched_bond": "Ru–C, by 61%", "bader_charge_of_the_bound_molecule_e": -1.39, "binding_energy_eV": {"r²SCAN+rVV10": -4.17, "rev-vdW-DF2": -3.54, "optB88-vdW": -3.2, "spread": "0.97 eV (23%)"}, "vibrations": "calculated", "desorption": {"log10_prefactor_per_second_at_250_C": 18.9, "log10_rate_constant_per_second": {"r²SCAN+rVV10": [-32.3, -22.5, -15.8], "rev-vdW-DF2": [-24.7, -16.3, -10.7], "optB88-vdW": [-20.7, -13.1, -8.0], "spread": [11.6, 9.4, 7.8]}}}, "fastest_reaction_by_r²SCAN+rVV10_at_250_C": {"equation": "Ru(tmm)(CO)₃ → C₇H₅O₃Ru* + H*, by C–H scission", "doubts": ["Its top is the highest structure on the lowest way through all that DFT's search calculated, and may be no true saddle.", "Some of these results are doubtful; see the notes after them."], "sort": "scission of one of its C–H bonds", "lengths_at_its_top_Å": {"C–H, parting": 1.57}, "bader_charge_of_the_gas's_atoms_at_its_end_e": -1.74, "reaction_energy_eV": {"r²SCAN+rVV10": -4.55, "rev-vdW-DF2": -3.88, "optB88-vdW": -3.49, "spread": "1.06 eV (23%)"}, "vibrations": "calculated", "log10_prefactor_per_second_at_250_C": 13.1, "notes_on_the_results": {"doubts": ["An approximate top stands in for its transition state, so its rate is rough."]}}, "other_reactions": [{"equation": "Ru(tmm)(CO)₃ → Ru(tmm)(CO)₂* + CO*", "doubts": ["Some of these results are doubtful; see the notes after them."], "r²SCAN+rVV10": {"reaction_energy_eV": -4.26}, "notes_on_the_results": {"doubts": ["At 250 °C its product mostly falls back.", "Its top has no imaginary vibration among the atoms that were moved, so it's very flat, or needs more of the face to move.", "Its reaction energy is that of a lower form of the product, to which no way was calculated."]}}], "notes_on_the_results": {"doubts": ["The bound molecule has a bond far longer than in the gas (Ru–C, by 61%), so it's only loosely called whole. Its binding, and the barriers that count from it, are those of a molecule that has already opened or partly come apart."]}}, "SiOCH": {"cell": "1.45 nm², 109 atoms before the gas, 1×1 k-points and 540 eV", "whole_molecule": {"held_by": "1 hydrogen bond between its O and the face's H", "shortest_distances_Å": {"its O to the face's H": 2.1}, "bader_charge_of_the_bound_molecule_e": 0.0, "binding_energy_eV": {"r²SCAN+rVV10": -0.62, "rev-vdW-DF2": -0.55, "optB88-vdW": -0.78, "HSE06-D3(BJ)": -0.7, "ωB97M-V": -0.64, "spread": "0.23 eV (37%)"}, "vibrations": "calculated", "desorption": {"log10_prefactor_per_second_at_250_C": 17.4, "log10_rate_constant_per_second": {"r²SCAN+rVV10": [11.4, 12.6, "at once"], "rev-vdW-DF2": [12.3, "at once", "at once"], "optB88-vdW": [9.5, 11.0, 12.0], "HSE06-D3(BJ)": [10.5, 11.8, 12.7], "ωB97M-V": [11.2, 12.4, "at once"], "spread": [2.8, null, null]}}}, "fastest_reaction_by_r²SCAN+rVV10_at_250_C": {"equation": "O–H* + Ru(tmm)(CO)₃ → O–Ru(CO)₃(tmm·H)*", "doubts": ["Some of these results are doubtful; see the notes after them."], "sort": "addition of the face's O–H to its tmm ligand and its Ru", "lengths_at_its_top_Å": {"O–H, parting": 0.99, "H–C, forming": 1.87, "Ru–O, forming": 2.7}, "bader_charge_of_the_gas's_atoms_at_its_end_e": 0.73, "reaction_energy_eV": {"r²SCAN+rVV10": -0.94, "rev-vdW-DF2": -0.77, "optB88-vdW": -1.09, "HSE06-D3(BJ)": -0.95, "ωB97M-V": -1.05, "spread": "0.32 eV (34%)"}, "vibrations": "calculated", "log10_prefactor_per_second_at_250_C": 13.0, "notes_on_the_results": {"doubts": ["By r²SCAN+rVV10 at 250 °C its product mostly falls back, so its rate rests on the assumed further step, and would be higher if that is quicker.", "Its saddle is very loose, or another motion's.", "Its reaction energy is that of a lower form of the product, to which no way was calculated."]}}, "other_reactions": [{"equation": "Ru(tmm)(CO)₃ → Ru(tmm)(CO)₂* + CO", "r²SCAN+rVV10": {"reaction_energy_with_the_by_product_in_the_gas_eV": 1.17}}]}}, "inhibitor_on_the_clean_surfaces": {"Ru(0001)": {"whole_molecule": "No adsorbed state in which it stays whole is given.", "fastest_reaction_by_r²SCAN+rVV10_at_250_C": {"equation": "SiH₃(nBu) → SiH₂(nBu)* + H*", "doubts": ["Some of these results are doubtful; see the notes after them."], "sort": "scission of its Si–H bond", "bader_charge_of_the_gas's_atoms_at_its_end_e": 0.16, "reaction_energy_eV": {"r²SCAN+rVV10": -4.11, "rev-vdW-DF2": -3.54, "optB88-vdW": -3.3, "spread": "0.81 eV (20%)"}, "vibrations": "calculated", "notes_on_the_results": {"doubts": ["No barrier was found on the path to its product, so its rate is an upper limit."]}}, "other_reactions": [{"equation": "SiH₃(nBu) → C₄H₁₁Si* + H*, by C–H scission", "r²SCAN+rVV10": {"reaction_energy_eV": -2.97}}], "notes_on_the_results": {"doubts": ["No bound state of the whole molecule was found, as the poses that DFT relaxed reacted."]}}, "SiOCH": {"cell": "1.45 nm², 109 atoms before the gas, 1×1 k-points and 540 eV", "whole_molecule": {"held_by": "no bond or hydrogen bond, going by distances", "shortest_distances_Å": {"its C to the face's H": 2.47}, "bader_charge_of_the_bound_molecule_e": 0.02, "binding_energy_eV": {"r²SCAN+rVV10": -0.6, "rev-vdW-DF2": -0.56, "optB88-vdW": -0.83, "HSE06-D3(BJ)": -0.73, "ωB97M-V": -0.68, "spread": "0.27 eV (45%)"}, "vibrations": "calculated", "desorption": {"log10_prefactor_per_second_at_250_C": 17.4, "log10_rate_constant_per_second": {"r²SCAN+rVV10": [11.5, 12.7, "at once"], "rev-vdW-DF2": [12.0, "at once", "at once"], "optB88-vdW": [8.8, 10.4, 11.5], "HSE06-D3(BJ)": [10.0, 11.4, 12.4], "ωB97M-V": [10.5, 11.9, 12.7], "spread": [3.2, null, null]}}}, "fastest_reaction_by_r²SCAN+rVV10_at_250_C": {"equation": "O–H* + SiH₃(nBu) → O–SiH₂(nBu)* + H₂", "sort": "exchange of its H with the face's O–H", "lengths_at_its_top_Å": {"O–H, parting": 1.1, "Si–H, parting": 1.7, "H–H, forming": 1.17, "Si–O, forming": 1.93}, "reaction_energy_with_the_by_product_in_the_gas_eV": {"r²SCAN+rVV10": -1.33, "rev-vdW-DF2": -1.26, "optB88-vdW": -1.52, "HSE06-D3(BJ)": -1.35, "ωB97M-V": -1.38, "spread": "0.26 eV (20%)"}, "desorption_barrier_of_the_by_product_eV": {"r²SCAN+rVV10": 0.05, "rev-vdW-DF2": 0.06, "optB88-vdW": 0.08, "HSE06-D3(BJ)": 0.07, "ωB97M-V": 0.06, "spread": "0.03 eV"}, "vibrations": "calculated", "log10_prefactor_per_second_at_250_C": 11.7}}}, "inhibitor_layers": {"Ru(0001)": {"form": "a layer of SiC₄H₁₀ from SiH₃(nBu), held by Si–Ru bonds (SiH₃(nBu) → SiC₄H₁₀* + H₂)", "molecules_in_the_cell": 10, "molecules_per_nm2": 6.3, "height_Å": 7.8, "bonds_to_the_face": {"Si–Ru": {"for_each_molecule": 3.0, "mean_Å": 2.36}}, "share_of_the_face_hidden_from_above": 1.0, "widest_opening_from_above_Å": 0.0, "widest_opening_with_one_missing_Å": 0.6, "energy_of_adding_the_first_eV": {"r²SCAN+rVV10": -2.83, "rev-vdW-DF2": -2.51, "optB88-vdW": -2.39, "spread": "0.44 eV (16%)"}, "loss_by_heat": {"equation": "SiC₄H₁₀* + SiC₄H₉* + H* → Si₂C₄H₁₁* + C₄H₉*", "doubts": ["Some of these results are doubtful; see the notes after them."], "reaction_energy_eV": {"r²SCAN+rVV10": 2.08, "rev-vdW-DF2": 1.89, "optB88-vdW": 1.96, "spread": "0.19 eV (9%)"}, "vibrations": "calculated and estimated", "log10_rate_of_crossing_its_top_per_molecule_per_second": {"r²SCAN+rVV10": [-16.7, -10.9, -7.0], "rev-vdW-DF2": [-13.9, -8.7, -5.1], "optB88-vdW": [-14.7, -9.4, -5.7], "spread": [2.8, 2.2, 1.9]}, "notes_on_the_results": {"doubts": ["By r²SCAN+rVV10 at 250 °C its product mostly falls back, so its rate of crossing is an upper limit on its decomposing by this path.", "In SiC₄H₁₀* + SiC₄H₉* + H* → Si₂C₄H₁₁* + C₄H₉* nothing was followed to the gas. Its products lie where the path ended, which may be far above their lowest places. So the molecule may decompose nearly as fast as it crosses that top."]}}}, "SiOCH": {"no_layer": "No layer was built, since by r²SCAN+rVV10 the whole molecule leaves within a second even at 100 °C, and no reaction that was found would leave a lasting product within an hour at 1 kPa and up to 400 °C."}}, "precursor_on_a_full_layer": {"Ru(0001)": {"cell": "1.57 nm², with 250 atoms in the slab and its layer, 2×2 k-points and a cutoff of 540 eV", "whole_molecule": {"held_by": "no bond or hydrogen bond, going by distances", "shortest_distances_Å": {"its O to an inhibitor's H": 2.62}, "height_of_its_Ru_above_the_undisturbed_layer's_highest_heavy_atom_Å": 3.8, "bader_charge_of_the_bound_molecule_e": -0.01, "binding_energy_eV": {"r²SCAN+rVV10": -0.39, "rev-vdW-DF2": -0.31, "optB88-vdW": -0.49, "spread": "0.18 eV (46%)"}, "vibrations": "estimated", "desorption": {"log10_rate_constant_per_second": {"r²SCAN+rVV10": ["at once", "at once", "at once"], "rev-vdW-DF2": ["at once", "at once", "at once"], "optB88-vdW": ["at once", "at once", "at once"]}}}, "notes_on_the_results": {"doubts": ["The search met a form of the layer that lies 0.47 eV below the one that it was given, and its energies count from that."]}}}, "precursor_on_a_layer_with_one_molecule_missing": {"Ru(0001)": {"cell": "1.57 nm², with 235 atoms in the slab and its layer, 2×2 k-points and a cutoff of 540 eV", "whole_molecule": {"held_by": "no bond or hydrogen bond, going by distances", "shortest_distances_Å": {"its C to an inhibitor's H": 2.68}, "height_of_its_Ru_above_the_undisturbed_layer's_highest_heavy_atom_Å": 2.9, "bader_charge_of_the_bound_molecule_e": -0.01, "binding_energy_eV": {"r²SCAN+rVV10": -0.42, "rev-vdW-DF2": -0.37, "optB88-vdW": -0.58, "spread": "0.21 eV (50%)"}, "vibrations": "estimated", "desorption": {"log10_rate_constant_per_second": {"r²SCAN+rVV10": ["at once", "at once", "at once"], "rev-vdW-DF2": ["at once", "at once", "at once"], "optB88-vdW": [12.0, "at once", "at once"]}}}, "notes_on_the_results": {"doubts": ["The search met a form of the layer that lies 0.75 eV below the one that it was given, and its energies count from that."]}}}, "comparison": {"about": "These are calculated steps on ideal slabs, and no forecast of whether or where a film grows, even where the methods agree. A rule that we built on such steps called 22 of 50 published cases of selective deposition rightly (44%), where always saying “no selectivity” gets 25. What follows comes from the same states as the rates above. The precursor's uptake is how often an empty site gains it for at least a second. Where the bound molecule stays that long, every collision is assumed to count, less any that a calculated saddle before that state turns back. Otherwise it's the collisions times the chance of its likeliest reaction that leaves its central atom there. It has a range where a product can fall back or carry that atom off, or where the whole molecule, if it ignored its neighbours, would fill most sites but leaves within a second, as the further step that uses that state up takes a second or no time. Where r²SCAN+rVV10 has a by-product leave within that second, its calculated exit is the further step, and gives no range. By our own criterion the inhibitor stays where a lone molecule takes the layer's form within 100 s at 100 Pa, and then can't return to the gas within a second. A form that loses an H to a metal, or an acidic one to a bare metallic nitride's N or a metal's adsorbed O (whose hop to the metal is assumed), stays instead unless it's over 0.2 eV uphill in free energy, with that H adsorbed or gone as H₂ at 0.1 Pa, and always where we lack the H's energy. The layer is then taken to be complete, unless heat removes one of its molecules, or takes one over the top of a scission on a metal (other than a β hydrogen's), within a second, which may only thin it, and the precursor then has no rate. Nor has it where a form that wouldn't last crosses such a top, or loses one of two fragments other than H, sooner than it returns to the gas. Otherwise, where no form stays the surface is taken to be clean, though a few molecules may still break there, and where only another form does, whose layer wasn't calculated, the precursor has no rate. A layer is full by our own cut-off on what a further molecule gains, and a missing molecule's site is as it was before the inhibitor came. Further bonds, cross-links and reactions of a molecule's leftover ligands are left out, and only a few sorts of loss were searched. A form that has given off a by-product is assumed not to return, though on a hydroxylated oxide it might, by taking a neighbouring OH's proton.", "the_inhibitor's_fate": {"Ru(0001)": {"r²SCAN+rVV10": ["stays", "stays", "stays"], "rev-vdW-DF2": ["stays", "stays", "stays"], "optB88-vdW": ["stays", "stays", "stays"]}, "SiOCH": {"r²SCAN+rVV10": ["reacts too slowly to stay", "reacts too slowly to stay", "reacts too slowly to stay"], "rev-vdW-DF2": ["reacts too slowly to stay", "reacts too slowly to stay", "reacts too slowly to stay"], "optB88-vdW": ["reacts too slowly to stay", "reacts too slowly to stay", "reacts too slowly to stay"], "HSE06-D3(BJ)": ["reacts too slowly to stay", "reacts too slowly to stay", "reacts too slowly to stay"], "ωB97M-V": ["reacts too slowly to stay", "reacts too slowly to stay", "reacts too slowly to stay"]}}, "log10_of_the_precursor's_uptake_on_Ru(0001)_over_that_on_SiOCH": {"without the inhibitor": {"r²SCAN+rVV10": [11.0, 10.3, "8.9 to 11.4"], "rev-vdW-DF2": [11.2, "9.9 to 11.8", "9.0 to 12.7"], "optB88-vdW": [8.2, "7.5 to 8.8", "7.0 to 10.2"], "spread": [3.0, 3.0, 2.5]}}, "at_250_C": {"the inhibitor": "By r²SCAN+rVV10, on Ru(0001) the inhibitor stays, and on SiOCH it reacts too slowly to stay. On Ru(0001) each of its molecules keeps a reactive group on its Si, whose further reactions are left out. On Ru(0001) no rate is given for the layer's loss by H₂. The film's own surface is like Ru(0001), so in this model further doses of the inhibitor would fare on the film as they do there.", "without the inhibitor": "By r²SCAN+rVV10, on Ru(0001) the precursor binds by 4.2 eV and stays, and is assumed to be taken up at every collision, which is an upper limit, as any barrier on its way in is left out. On Ru(0001) its bound state already has a bond far longer than in the gas, and so is partly reacted. On SiOCH the precursor is taken up by reacting (O–H* + Ru(tmm)(CO)₃ → O–Ru(CO)₃(tmm·H)*), at about 10^-6 s⁻¹. On SiOCH that reaction may have an easier way than the one that is given, so the rate may be too low. Its calculated uptake is at least tenfold faster on Ru(0001) by all 3 methods."}}, "run_times": {"about": "Measured hours of all the calculations that this pair draws on, most of which other records share. A card is a GPU.", "programs": ["dft", "dft", "PET-MAD-S 1.6.0", "dft-python", "simple-dftd3 1.7"], "r²SCAN+rVV10": {"core_hours": 1202.01}, "rev-vdW-DF2": {"core_hours": 243.13}, "optB88-vdW": {"core_hours": 221.28}, "HSE06-D3(BJ)": {"core_hours": 8.87, "card_hours": 0.05}, "ωB97M-V": {"core_hours": 20.81, "card_hours": 0.1}, "searches, and other runs": {"core_hours": 781.9, "card_hours": 0.17}}}